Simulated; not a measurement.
{"material": "amorphous Ta₀.₇Lu₀.₃O₂.₂ on SiGe", "family": "amorphous insulators on silicon, germanium and other cubic channels", "design": {"channel": "SiGe", "host": "Ta", "guest": "Lu", "share": 0.3, "nitrogen": 0}, "what": "one periodic stack of amorphous Ta₀.₇Lu₀.₃O₂.₂ and SiGe(001), with two interfaces", "formula": "Lu11Ta25Ge44O95Si44", "method": "A stack is periodic, with two abrupt interfaces on SiGe(001), and has no native oxide, interlayer, hydrogen or fixed charge. The insulator has just enough extra anions to take the electrons of the faces' cut bonds. The channel is an unstrained, ordered cell of eight atoms, and not a random alloy. The insulator was melted and quenched between the faces by the learned potential PET-MAD, with every mass set to 25 u, under restraints that keep the channel whole, its back bonds free of anions, the anions apart and the film unpolarised. Then r²SCAN relaxed it for up to about eight steps at one k-point, with the channel's inner planes held, and lined up the two sides by the potentials at their atoms. The insulator's edges are medians over 5 cells of the glass alone, which PET-MAD quenched and r²SCAN relaxed. They are from PBE0 with 1/ε∞ of exact exchange, in one snapshot of PET-MAD's zero-point and 300 K vibrations. The channel's edges are HSE06's at r²SCAN's lattice, with the valence edge raised as spin–orbit coupling raises r²SCAN's. The code is our DFT code, but for the channel's lattice and spin–orbit shift and the glass's ε∞, which are VASP's.", "check_against_measurements": {"summary": "This method failed its check, against internal photoemission from one group on 12 channels and photoemission from seven groups on silicon. Between channels, a change in the insulator's conduction edge over the channel's valence edge was 0.68 eV off (root mean square), where 0.5 was allowed and predicting no change gives 0.70. A change of insulator was 0.69 eV off for electrons, against 0.64, and 0.87 for holes, against 0.92. Without silica, both were about twice as far off as predicting no change. Against internal photoemission, the conduction edges of insulators other than silica lay 0.5 eV too low on silicon, on average, and 0.5 eV too high on germanium. Barriers for holes were 0.7 eV too high on average, and Al₂O₃'s and HfO₂'s on silicon 0.9 to 2.3 eV too high. Nine of the alloy channels weren't compared, SiGe among them. The channel's gap, which the barrier for electrons subtracts, is unchecked, as are the density, the permittivity and the bonds.", "properties": {}}, "caveats": ["The potential feels no long-range field, and it sets where the ions near the interface end up, and so the interface's dipole. Melting eight pairs again in r²SCAN moved their mean barriers by up to 0.7 eV, and the standard errors leave that out.", "A stack has a gap if r²SCAN gives it over 0.3 eV at its one k-point. The others are averaged in, and the mean is unsound if they are the majority.", "By our own rule, a cell is partly crystallised if its cations' strongest Bragg peak is over half a perfect crystal's. Glassy ones have 0.15 to 0.4 of it, and some lie between.", "The hybrid's gaps of these glasses can miss those of real films by about 2 eV either way. Silica's is 9.9 eV against a measured 8.9 (Afanas'ev and Stesmans, 2000)."], "this_stack": {"electron_barrier_ev": 1.151, "hole_barrier_ev": 3.568, "r2scan_gap_at_one_k_point_ev": 0.591}, "mean_of_all_stacks": {"electron_barrier_ev": 1.178, "hole_barrier_ev": 3.538, "percent_with_a_gap": 100.0}, "partly_crystallised": false, "strongest_bragg_peak_of_the_cations": 0.197, "mean_atom_of_the_channel_faces": {"bonds_to_insulator_anions": 1.938, "bonds_to_insulator_cations": 0.0, "bonds_along_the_face": 0.0, "share_with_under_four_bonds": 0.062}, "largest_force_left_ev_angstrom": 0.071, "quench_ps": 13.8, "structure_from_learned_potential": {"lattice_angstrom": [[11.106, 0.0, 0.0], [0.0, 11.106, 0.0], [0.0, 0.0, 32.682]], "sites_fractional": [["Si", 0.9851, 0.9711, 0.4345], ["Ge", 0.2652, 0.2813, 0.4178], ["Si", 0.9683, 0.4814, 0.429], ["Ge", 0.2617, 0.775, 0.4256], ["Si", 0.488, 0.9719, 0.4228], ["Ge", 0.7595, 0.2651, 0.4221], ["Si", 0.4755, 0.4746, 0.4219], ["Ge", 0.7609, 0.7676, 0.4308], ["Si", 0.1124, 0.3887, 0.3817], ["Ge", 0.3813, 0.1223, 0.3832], ["Si", 0.1166, 0.8806, 0.3837], ["Ge", 0.3715, 0.6237, 0.3834], ["Si", 0.6157, 0.3733, 0.3797], ["Ge", 0.887, 0.1162, 0.3871], ["Si", 0.6247, 0.8704, 0.3813], ["Ge", 0.8744, 0.6257, 0.3853], ["Si", 0.0032, 0.2482, 0.3414], ["Ge", 0.2446, 0.003, 0.3409], ["Si", 0.0014, 0.7484, 0.3416], ["Ge", 0.2436, 0.5048, 0.3394], ["Si", 0.5007, 0.2443, 0.339], ["Ge", 0.7496, 0.0021, 0.3416], ["Si", 0.5019, 0.7445, 0.3405], ["Ge", 0.7464, 0.5041, 0.3407], ["Si", 0.1223, 0.125, 0.2973], ["Ge", 0.3778, 0.375, 0.2973], ["Si", 0.1223, 0.625, 0.2973], ["Ge", 0.3778, 0.875, 0.2973], ["Si", 0.6223, 0.125, 0.2973], ["Ge", 0.8778, 0.375, 0.2973], ["Si", 0.6223, 0.625, 0.2973], ["Ge", 0.8778, 0.875, 0.2973], ["Si", 0.0027, 0.0, 0.2549], ["Ge", 0.2472, 0.25, 0.2549], ["Si", 0.0027, 0.5, 0.2549], ["Ge", 0.2472, 0.75, 0.2549], ["Si", 0.5027, 0.0, 0.2549], ["Ge", 0.7472, 0.25, 0.2549], ["Si", 0.5027, 0.5, 0.2549], ["Ge", 0.7472, 0.75, 0.2549], ["Si", 0.1223, 0.375, 0.2124], ["Ge", 0.3778, 0.125, 0.2124], ["Si", 0.1223, 0.875, 0.2124], ["Ge", 0.3778, 0.625, 0.2124], ["Si", 0.6223, 0.375, 0.2124], ["Ge", 0.8778, 0.125, 0.2124], ["Si", 0.6223, 0.875, 0.2124], ["Ge", 0.8778, 0.625, 0.2124], ["Si", 0.0027, 0.25, 0.1699], ["Ge", 0.2472, 0.0, 0.1699], ["Si", 0.0027, 0.75, 0.1699], ["Ge", 0.2472, 0.5, 0.1699], ["Si", 0.5027, 0.25, 0.1699], ["Ge", 0.7472, 0.0, 0.1699], ["Si", 0.5027, 0.75, 0.1699], ["Ge", 0.7472, 0.5, 0.1699], ["Si", 0.1223, 0.125, 0.1274], ["Ge", 0.3778, 0.375, 0.1274], ["Si", 0.1223, 0.625, 0.1274], ["Ge", 0.3778, 0.875, 0.1274], ["Si", 0.6223, 0.125, 0.1274], ["Ge", 0.8778, 0.375, 0.1274], ["Si", 0.6223, 0.625, 0.1274], ["Ge", 0.8778, 0.875, 0.1274], ["Si", 0.9978, 0.0041, 0.0844], ["Ge", 0.2451, 0.2555, 0.0853], ["Si", 0.0009, 0.4993, 0.085], ["Ge", 0.2467, 0.7524, 0.0845], ["Si", 0.5026, 0.9974, 0.0851], ["Ge", 0.7481, 0.2498, 0.0836], ["Si", 0.4985, 0.5, 0.0864], ["Ge", 0.7481, 0.7495, 0.0829], ["Si", 0.1155, 0.375, 0.0414], ["Ge", 0.3799, 0.1309, 0.0464], ["Si", 0.1133, 0.8749, 0.0434], ["Ge", 0.3782, 0.6237, 0.0438], ["Si", 0.6085, 0.3698, 0.0445], ["Ge", 0.8832, 0.1321, 0.0388], ["Si", 0.6146, 0.8697, 0.0402], ["Ge", 0.883, 0.6223, 0.0411], ["Si", 0.0243, 0.2399, 0.9939], ["Ge", 0.2258, 0.0287, 0.008], ["Si", 0.0216, 0.7328, 0.9989], ["Ge", 0.2274, 0.5202, 0.0012], ["Si", 0.5142, 0.2265, 1.0], ["Ge", 0.7316, 0.0156, 0.0012], ["Si", 0.5145, 0.7207, 0.9982], ["Ge", 0.7218, 0.5099, 0.0055], ["O", 0.9983, 0.7856, 0.7781], ["O", 0.7571, 0.8245, 0.705], ["O", 0.8981, 0.274, 0.7021], ["O", 0.7174, 0.4287, 0.873], ["Lu", 0.1687, 0.0463, 0.7854], ["O", 0.5534, 0.5495, 0.4542], ["O", 0.2869, 0.1524, 0.9027], ["O", 0.8755, 0.5819, 0.8092], ["O", 0.7147, 0.6264, 0.7467], ["O", 0.1266, 0.1386, 0.984], ["O", 0.7495, 0.8983, 0.8751], ["O", 0.4265, 0.2967, 0.8471], ["Ta", 0.7143, 0.0681, 0.9016], ["O", 0.0048, 0.1335, 0.7639], ["Ta", 0.4316, 0.2817, 0.7916], ["O", 0.3116, 0.0312, 0.4943], ["Lu", 0.0595, 0.6868, 0.5089], ["O", 0.5061, 0.1809, 0.5306], ["O", 0.4326, 0.3278, 0.5988], ["Lu", 0.3488, 0.3359, 0.9084], ["O", 0.6186, 0.5407, 0.8129], ["Ta", 0.4239, 0.3156, 0.5416], ["O", 0.1651, 0.797, 0.5808], ["O", 0.4361, 0.2637, 0.6835], ["Lu", 0.8782, 0.9608, 0.6571], ["O", 0.4367, 0.748, 0.958], ["O", 0.6253, 0.629, 0.9884], ["O", 0.1438, 0.4881, 0.6318], ["O", 0.6773, 0.6474, 0.5562], ["O", 0.3016, 0.058, 0.6361], ["O", 0.473, 0.7482, 0.5136], ["O", 0.9969, 0.7633, 0.8657], ["O", 0.1437, 0.5743, 0.5535], ["O", 0.9119, 0.5438, 0.9142], ["O", 0.0524, 0.0259, 0.4744], ["O", 0.1932, 0.7527, 0.4723], ["O", 0.7461, 0.4244, 0.9599], ["Ta", 0.8558, 0.3907, 0.918], ["Ta", 0.392, 0.6954, 0.6702], ["O", 0.1355, 0.6485, 0.9845], ["O", 0.0697, 0.6912, 0.6475], ["Ta", 0.6283, 0.9383, 0.7198], ["O", 0.1861, 0.3813, 0.8737], ["O", 0.2406, 0.6939, 0.7093], ["Lu", 0.7365, 0.2061, 0.7416], ["O", 0.4415, 0.259, 0.9597], ["O", 0.8711, 0.1443, 0.6304], ["O", 0.221, 0.8652, 0.8086], ["O", 0.1342, 0.5885, 0.8034], ["Ta", 0.3798, 0.0304, 0.9175], ["O", 0.3878, 0.8722, 0.4361], ["O", 0.84, 0.3432, 0.7755], ["O", 0.3512, 0.614, 0.622], ["O", 0.9765, 0.3118, 0.9536], ["O", 0.9284, 0.6174, 0.7114], ["O", 0.379, 0.4272, 0.7711], ["Ta", 0.0838, 0.3105, 0.8385], ["Ta", 0.2105, 0.9609, 0.597], ["Lu", 0.8618, 0.7416, 0.9083], ["Ta", 0.5927, 0.5596, 0.874], ["Lu", 0.2337, 0.5349, 0.7539], ["Ta", 0.3708, 0.7906, 0.8346], ["O", 0.1732, 0.2277, 0.4576], ["O", 0.3995, 0.6762, 0.7909], ["O", 0.3512, 0.9131, 0.8797], ["Lu", 0.4702, 0.9515, 0.6282], ["O", 0.3672, 0.9348, 0.5735], ["O", 0.5665, 0.1112, 0.6241], ["O", 0.5613, 0.0171, 0.4615], ["O", 0.7869, 0.2124, 0.9117], ["Lu", 0.3235, 0.1192, 0.6983], ["O", 0.9769, 0.8503, 0.7059], ["O", 0.6225, 0.1321, 0.9903], ["O", 0.379, 0.3786, 0.4418], ["O", 0.2667, 0.2613, 0.53], ["O", 0.1147, 0.1493, 0.8389], ["Lu", 0.4894, 0.9647, 0.5184], ["Ta", 0.038, 0.2739, 0.7351], ["Ta", 0.8594, 0.7408, 0.7431], ["O", 0.0964, 0.4504, 0.7137], ["O", 0.9083, 0.7801, 0.5349], ["Ta", 0.1393, 0.8421, 0.6888], ["O", 0.6496, 0.0288, 0.7684], ["O", 0.7668, 0.9769, 0.9493], ["O", 0.2757, 0.4832, 0.9512], ["O", 0.2939, 0.8322, 0.6518], ["O", 0.4739, 0.6895, 0.868], ["O", 0.1235, 0.3501, 0.7838], ["Ta", 0.8136, 0.2905, 0.6465], ["O", 0.8675, 0.3778, 0.4374], ["O", 0.3311, 0.1503, 0.7713], ["O", 0.5902, 0.2754, 0.7756], ["O", 0.5263, 0.7813, 0.6573], ["O", 0.245, 0.7052, 0.8643], ["O", 0.4728, 0.4915, 0.9067], ["O", 0.0859, 0.9433, 0.6436], ["O", 0.9035, 0.4413, 0.6427], ["Ta", 0.0965, 0.7395, 0.8224], ["O", 0.946, 0.7887, 0.9626], ["Ta", 0.7947, 0.4482, 0.8166], ["O", 0.7035, 0.7163, 0.4782], ["Ta", 0.5421, 0.2651, 0.6394], ["O", 0.011, 0.5495, 0.4689], ["O", 0.4925, 0.4712, 0.5266], ["Ta", 0.1838, 0.1202, 0.5031], ["O", 0.9225, 0.3603, 0.8544], ["O", 0.8833, 0.8706, 0.4461], ["O", 0.6506, 0.9131, 0.5509], ["O", 0.5202, 0.8865, 0.8248], ["O", 0.7709, 0.8266, 0.7901], ["Lu", 0.3404, 0.6392, 0.9179], ["Ta", 0.7642, 0.7953, 0.5626], ["O", 0.5471, 0.0683, 0.9097], ["Ta", 0.6804, 0.9326, 0.8215], ["O", 0.464, 0.5868, 0.7119], ["Ta", 0.5512, 0.6338, 0.7595], ["O", 0.5512, 0.7963, 0.747], ["O", 0.3127, 0.9723, 0.9662], ["O", 0.2036, 0.9582, 0.7235], ["O", 0.676, 0.2809, 0.684], ["O", 0.6907, 0.6573, 0.9018], ["O", 0.8063, 0.8395, 0.6154], ["O", 0.1576, 0.2131, 0.7046], ["O", 0.6877, 0.334, 0.6111], ["O", 0.1368, 0.0601, 0.5588], ["Ta", 0.1855, 0.6348, 0.6025], ["O", 0.7095, 0.0929, 0.8421], ["Ta", 0.5736, 0.6246, 0.5083], ["Ta", 0.0205, 0.5311, 0.6697], ["O", 0.7422, 0.0484, 0.6968], ["O", 0.4868, 0.9953, 0.6958]]}, "structure_after_r2scan": {"lattice_angstrom": [[11.106, 0.0, 0.0], [0.0, 11.106, 0.0], [0.0, 0.0, 32.682]], "sites_fractional": [["Si", 0.9994, 0.9725, 0.4336], ["Ge", 0.274, 0.2863, 0.4182], ["Si", 0.9789, 0.4804, 0.4263], ["Ge", 0.2696, 0.7761, 0.4227], ["Si", 0.4927, 0.9743, 0.4205], ["Ge", 0.7769, 0.2778, 0.4106], ["Si", 0.4808, 0.4834, 0.4219], ["Ge", 0.7714, 0.775, 0.4292], ["Si", 0.1207, 0.3862, 0.3811], ["Ge", 0.3842, 0.1259, 0.3837], ["Si", 0.1233, 0.8797, 0.3829], ["Ge", 0.376, 0.6255, 0.382], ["Si", 0.6149, 0.3789, 0.3787], ["Ge", 0.895, 0.1129, 0.3861], ["Si", 0.6297, 0.8712, 0.3809], ["Ge", 0.8811, 0.6294, 0.3857], ["Si", 0.0064, 0.2509, 0.3404], ["Ge", 0.2478, 0.0058, 0.3405], ["Si", 0.0042, 0.7509, 0.3407], ["Ge", 0.2468, 0.5058, 0.3384], ["Si", 0.5016, 0.2462, 0.3384], ["Ge", 0.7519, 0.0026, 0.3406], ["Si", 0.5054, 0.7471, 0.3397], ["Ge", 0.7515, 0.5077, 0.3404], ["Si", 0.1223, 0.125, 0.2973], ["Ge", 0.3778, 0.375, 0.2973], ["Si", 0.1223, 0.625, 0.2973], ["Ge", 0.3778, 0.875, 0.2973], ["Si", 0.6223, 0.125, 0.2973], ["Ge", 0.8778, 0.375, 0.2973], ["Si", 0.6223, 0.625, 0.2973], ["Ge", 0.8778, 0.875, 0.2973], ["Si", 0.0027, 0.0, 0.2549], ["Ge", 0.2472, 0.25, 0.2549], ["Si", 0.0027, 0.5, 0.2549], ["Ge", 0.2472, 0.75, 0.2549], ["Si", 0.5027, 0.0, 0.2549], ["Ge", 0.7472, 0.25, 0.2549], ["Si", 0.5027, 0.5, 0.2549], ["Ge", 0.7472, 0.75, 0.2549], ["Si", 0.1223, 0.375, 0.2124], ["Ge", 0.3778, 0.125, 0.2124], ["Si", 0.1223, 0.875, 0.2124], ["Ge", 0.3778, 0.625, 0.2124], ["Si", 0.6223, 0.375, 0.2124], ["Ge", 0.8778, 0.125, 0.2124], ["Si", 0.6223, 0.875, 0.2124], ["Ge", 0.8778, 0.625, 0.2124], ["Si", 0.0027, 0.25, 0.1699], ["Ge", 0.2472, 0.0, 0.1699], ["Si", 0.0027, 0.75, 0.1699], ["Ge", 0.2472, 0.5, 0.1699], ["Si", 0.5027, 0.25, 0.1699], ["Ge", 0.7472, 0.0, 0.1699], ["Si", 0.5027, 0.75, 0.1699], ["Ge", 0.7472, 0.5, 0.1699], ["Si", 0.1223, 0.125, 0.1274], ["Ge", 0.3778, 0.375, 0.1274], ["Si", 0.1223, 0.625, 0.1274], ["Ge", 0.3778, 0.875, 0.1274], ["Si", 0.6223, 0.125, 0.1274], ["Ge", 0.8778, 0.375, 0.1274], ["Si", 0.6223, 0.625, 0.1274], ["Ge", 0.8778, 0.875, 0.1274], ["Si", 0.9995, 0.0024, 0.0844], ["Ge", 0.2465, 0.2541, 0.0861], ["Si", 0.0007, 0.4991, 0.0853], ["Ge", 0.2479, 0.7515, 0.0848], ["Si", 0.5039, 0.9958, 0.0853], ["Ge", 0.7471, 0.2496, 0.0835], ["Si", 0.4985, 0.4985, 0.0863], ["Ge", 0.7492, 0.7486, 0.0831], ["Si", 0.1182, 0.3737, 0.0426], ["Ge", 0.3787, 0.1271, 0.047], ["Si", 0.1167, 0.8734, 0.0429], ["Ge", 0.379, 0.6229, 0.0437], ["Si", 0.6051, 0.3667, 0.0433], ["Ge", 0.8838, 0.1308, 0.0391], ["Si", 0.6169, 0.8687, 0.0399], ["Ge", 0.8847, 0.6223, 0.0405], ["Si", 0.0283, 0.2375, 0.9965], ["Ge", 0.2282, 0.0259, 0.0072], ["Si", 0.0278, 0.7304, 0.9988], ["Ge", 0.2298, 0.5152, 0.0021], ["Si", 0.5124, 0.2165, 0.9996], ["Ge", 0.7353, 0.0134, 0.0016], ["Si", 0.5175, 0.7191, 0.9989], ["Ge", 0.7219, 0.5085, 0.0072], ["O", 0.0048, 0.7781, 0.7782], ["O", 0.7811, 0.7928, 0.7173], ["O", 0.9155, 0.2884, 0.7082], ["O", 0.724, 0.4224, 0.8758], ["Lu", 0.183, 0.0465, 0.787], ["O", 0.5593, 0.5617, 0.4531], ["O", 0.3013, 0.1496, 0.8948], ["O", 0.885, 0.5643, 0.7989], ["O", 0.7103, 0.5857, 0.7456], ["O", 0.1296, 0.1377, 0.984], ["O", 0.7618, 0.8899, 0.8774], ["O", 0.4504, 0.3023, 0.8473], ["Ta", 0.7297, 0.0629, 0.9001], ["O", 0.034, 0.1363, 0.7595], ["Ta", 0.4448, 0.2846, 0.7919], ["O", 0.332, 0.0419, 0.4923], ["Lu", 0.0783, 0.6749, 0.5064], ["O", 0.5331, 0.1938, 0.5279], ["O", 0.4611, 0.3331, 0.598], ["Lu", 0.3567, 0.3325, 0.9087], ["O", 0.6287, 0.5317, 0.8168], ["Ta", 0.4455, 0.3244, 0.5409], ["O", 0.2088, 0.8091, 0.5821], ["O", 0.4593, 0.2715, 0.6835], ["Lu", 0.9091, 0.9694, 0.6511], ["O", 0.4411, 0.7466, 0.9582], ["O", 0.6275, 0.6269, 0.9881], ["O", 0.1821, 0.5003, 0.6339], ["O", 0.6914, 0.6616, 0.5552], ["O", 0.3322, 0.0715, 0.637], ["O", 0.4896, 0.7629, 0.5123], ["O", 0.9974, 0.7474, 0.8638], ["O", 0.1698, 0.5824, 0.5545], ["O", 0.9151, 0.5392, 0.9152], ["O", 0.0713, 0.0291, 0.4724], ["O", 0.2054, 0.7487, 0.4699], ["O", 0.7484, 0.4198, 0.9614], ["Ta", 0.8596, 0.3857, 0.9211], ["Ta", 0.4145, 0.7101, 0.6729], ["O", 0.1397, 0.6433, 0.9839], ["O", 0.0946, 0.7017, 0.6453], ["Ta", 0.6457, 0.9065, 0.7166], ["O", 0.2032, 0.3844, 0.8714], ["O", 0.2567, 0.7051, 0.7083], ["Lu", 0.7484, 0.1772, 0.7424], ["O", 0.4378, 0.2259, 0.9571], ["O", 0.899, 0.1607, 0.6327], ["O", 0.2285, 0.8651, 0.8105], ["O", 0.1484, 0.5872, 0.802], ["Ta", 0.3938, 0.038, 0.9177], ["O", 0.3918, 0.8761, 0.4333], ["O", 0.8069, 0.3195, 0.7831], ["O", 0.3836, 0.6346, 0.6234], ["O", 0.9807, 0.3099, 0.956], ["O", 0.9585, 0.6207, 0.7127], ["O", 0.4241, 0.443, 0.7716], ["Ta", 0.0958, 0.3166, 0.8372], ["Ta", 0.2448, 0.9745, 0.5968], ["Lu", 0.8672, 0.7361, 0.9091], ["Ta", 0.5965, 0.5514, 0.8774], ["Lu", 0.2654, 0.5492, 0.7539], ["Ta", 0.3801, 0.7897, 0.8369], ["O", 0.1835, 0.2402, 0.4597], ["O", 0.3988, 0.6754, 0.7915], ["O", 0.3701, 0.9113, 0.8815], ["Lu", 0.4987, 0.9645, 0.6321], ["O", 0.4055, 0.9515, 0.575], ["O", 0.5946, 0.1216, 0.6222], ["O", 0.5705, 0.0218, 0.458], ["O", 0.8017, 0.2105, 0.9086], ["Lu", 0.3489, 0.1248, 0.7002], ["O", 0.0024, 0.8772, 0.7009], ["O", 0.6258, 0.1293, 0.9907], ["O", 0.3865, 0.3858, 0.4419], ["O", 0.2906, 0.2652, 0.5303], ["O", 0.116, 0.1551, 0.8384], ["Lu", 0.5169, 0.9861, 0.5179], ["Ta", 0.0717, 0.2773, 0.7315], ["Ta", 0.8645, 0.6948, 0.754], ["O", 0.1308, 0.4559, 0.7137], ["O", 0.9345, 0.7773, 0.5318], ["Ta", 0.1594, 0.8573, 0.6884], ["O", 0.686, 0.9919, 0.7664], ["O", 0.7752, 0.9791, 0.9499], ["O", 0.2785, 0.4734, 0.952], ["O", 0.326, 0.8493, 0.6541], ["O", 0.4741, 0.6772, 0.8687], ["O", 0.1423, 0.3507, 0.7826], ["Ta", 0.8395, 0.302, 0.6517], ["O", 0.8713, 0.3812, 0.4358], ["O", 0.331, 0.1666, 0.7723], ["O", 0.5861, 0.2306, 0.7717], ["O", 0.5603, 0.797, 0.666], ["O", 0.2478, 0.7072, 0.8663], ["O", 0.4794, 0.4859, 0.9118], ["O", 0.1172, 0.9563, 0.6404], ["O", 0.9383, 0.4468, 0.6453], ["Ta", 0.1074, 0.7349, 0.8232], ["O", 0.9577, 0.7879, 0.9614], ["Ta", 0.7995, 0.4384, 0.8199], ["O", 0.7201, 0.7215, 0.4775], ["Ta", 0.5672, 0.273, 0.6401], ["O", 0.0249, 0.5377, 0.4678], ["O", 0.507, 0.482, 0.5263], ["Ta", 0.2016, 0.126, 0.5025], ["O", 0.9354, 0.3674, 0.854], ["O", 0.8905, 0.8801, 0.4452], ["O", 0.6889, 0.9279, 0.5414], ["O", 0.5292, 0.8793, 0.8247], ["O", 0.7732, 0.7826, 0.8003], ["Lu", 0.3412, 0.6352, 0.9204], ["Ta", 0.7881, 0.8035, 0.557], ["O", 0.5636, 0.0671, 0.9068], ["Ta", 0.6936, 0.9132, 0.8224], ["O", 0.4604, 0.5827, 0.7115], ["Ta", 0.552, 0.609, 0.7612], ["O", 0.5623, 0.7728, 0.7483], ["O", 0.3156, 0.9787, 0.9642], ["O", 0.2269, 0.9697, 0.7248], ["O", 0.7003, 0.264, 0.6863], ["O", 0.6939, 0.654, 0.9028], ["O", 0.8275, 0.8503, 0.6101], ["O", 0.1787, 0.2179, 0.6961], ["O", 0.7121, 0.3558, 0.618], ["O", 0.1627, 0.0675, 0.5587], ["Ta", 0.2158, 0.6462, 0.6027], ["O", 0.7327, 0.0763, 0.8399], ["Ta", 0.5866, 0.637, 0.5072], ["Ta", 0.0548, 0.5415, 0.6704], ["O", 0.757, 0.0133, 0.6907], ["O", 0.5077, 0.0017, 0.7004]]}, "definitions": "The barrier for holes is the channel's valence edge less the insulator's, and that for electrons is the insulator's conduction edge less the channel's. By our own rule, the glass's valence edge passes over one filled level for every 20 anions, which in oxides usually puts it 0.2 to 0.7 eV under the highest, and with nitrogen can put it further. Its conduction edge passes over up to as many empty levels that are spread over fewer than ten atoms.", "run_times": ["r²SCAN and HSE06 on the channel's crystal in our DFT code (8 atoms): 40 s on 16 vCPUs (AMD EPYC).", "melt, quench and vibrations of the glass with PET-MAD, 5 runs (96 atoms): 981 to 3,598 s each on 4 vCPUs (AMD EPYC, Intel Xeon).", "r²SCAN relaxation of the glass in our DFT code, 5 runs (96 atoms): 207 to 606 s each on 16 vCPUs (AMD EPYC, Intel Xeon).", "levels of the glass in our DFT code, once with HSE06 and twice with dielectric-dependent PBE0, 5 runs (96 atoms): 291 to 704 s each on 16 vCPUs (AMD EPYC, Intel Xeon).", "melt and quench of the insulator on the channel with PET-MAD, 10 runs (219 atoms): 539 to 1,274 s each on 16 vCPUs (Intel Xeon).", "r²SCAN relaxation of the stack in our DFT code, 10 runs (219 atoms): 203 to 470 s each on 16 vCPUs (AMD EPYC, Intel Xeon).", "melt, quench and vibrations of the glass with PET-MAD, with no result as it passed its time limit: 14,404 s on 4 vCPUs (Intel Xeon)."]}